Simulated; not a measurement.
{"formula": "BeCoSi2O6", "space_group": "Ibam", "property": "effective masses", "method": {"name": "r²SCAN+U without spin–orbit coupling or phonons, as the bare bands' conductivity masses, averaged over each edge's carriers at 300 K", "program": "The DFT code and BoltzTraP2 26.3.1"}, "notes": ["A carrier's mass is the harmonic mean over directions.", "The distance to the next band is the least at one k-point, among the states within 0.1 eV of the edge.", "The moments are held in their order, which a real crystal may have lost at 300 K. Another order, even of nearly the same energy, can halve or double a heavy mass.", "Values are capped at 50 mₑ. A heavier mass is only rough, and the interpolation's noise can make it far too light.", "These masses can depend strongly on the U, and with the same U two codes differed by a quarter in one of our tests. Real carriers in such a crystal may hop as small polarons, which are left out.", "Coordinates of k are in the reciprocal axes of the conventional cell.", "The remaining notes are on the crystal's structure and ground state.", "In our tests on oxides, the gap in r²SCAN with a U missed measured ones by 0.5 eV on average, and was about as often too wide as too narrow.", "r²SCAN+U can choose the wrong magnetic order, or give one to a crystal that really has none."], "caution": "Some of these results are doubtful; see the notes after them.", "values": {"electron_mass_mₑ": "over 50", "electron_masses_by_direction_mₑ": {"along a": 36, "along b": "over 50", "along c": "over 50"}, "electron_density_of_states_mass_mₑ": 18, "effective_density_of_conduction_states_at_300_K_per_cm3": 1.9e+21, "conduction_bottom_at": "Γ", "distance_to_the_next_conduction_band_of_its_spin_eV": 0.43, "hole_mass_mₑ": 7.5, "hole_masses_by_direction_mₑ": {"along a": 2.6, "along b": "over 50", "along c": "over 50"}, "hole_density_of_states_mass_mₑ": 14, "effective_density_of_valence_states_at_300_K_per_cm3": 1.3e+21, "valence_top_at": "zone-boundary point k = (0.5, 0.5, 0)", "distance_to_the_next_valence_band_of_its_spin_eV": 0.17}, "structure": {"cell": {"a": 5.194, "b": 10.642, "c": 8.894}, "sites": [["Be", "4a", 0, 0, 0.25], ["Co", "4b", 0.5, 0, 0.25], ["Si", "8j", 0.2281, 0.1652, 0], ["O", "8j", 0.0175, 0.2769, 0], ["O", "16k", 0.2039, 0.0809, 0.1504]], "relaxed_in": "r²SCAN+U (U = 2.3 eV on Co)", "starting_structure": "a calculated one from the Alexandria database"}, "ground_state": {"method": "r²SCAN+U", "program": "dft", "energy_above_hull_meV_per_atom": 16, "magnetic_order": "antiferromagnetic"}, "notes_on_the_results": {"notes": ["Electrons, whose edge lies at Γ: 36.2 mₑ along a, 66 along b and 95 along c, with a harmonic mean of 56. Their density-of-states mass, with all bands and valleys, is 18.0 mₑ. At the edge's own wavevector, the next band of its spin lies 0.47 eV higher. Among the states within 0.1 eV of the edge, that vertical distance falls to about 0.43 eV.", "Holes, whose edge lies at the zone-boundary point k = (0.5, 0.5, 0): 2.62 mₑ along a, 98 along b and 140 along c, with a harmonic mean of 7.51. Their density-of-states mass, with all bands and valleys, is 13.8 mₑ. At the edge's own wavevector, the next band of its spin lies 0.26 eV lower. Among the states within 0.1 eV of the edge, that vertical distance falls to about 0.17 eV."], "on_the_method": {"known_error": "We have no test on magnets or on bands as narrow as its electrons' and holes', whose masses depend strongly on the functional and the U, and whose real carriers often hop as small polarons."}}, "run_times": {"this_property": ["r²SCAN+U single point with band energies, 4 runs (20 atoms, 192 k-points, spin-polarised): from 34 s (bands at 51 k-points) to 3.6 min (bands at 320 k-points) on 16 vCPUs (Intel Xeon), summing to 6.7 min.", "BoltzTraP2, band interpolation and Boltzmann transport (20 atoms, 10 bands, 143 irreducible k-points): 6 s on 4 vCPUs (Intel Xeon).", "Together these used 1.8 vCPU-hours."]}}